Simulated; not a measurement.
{"formula": "K3PuSi2O7", "space_group": "Cmcm", "property": "magnetic ground state among collinear orders", "method": {"name": "r²SCAN", "program": "dft", "known_error": "On compounds of Ce, Yb and the actinides in our tests, it told rightly whether a magnet has a net moment or is an antiferromagnet in 29 of 41, and gave moments to 30 of 43 that have no magnetic order."}, "notes": ["The moments are spins alone, and a site's is that within a sphere whose radius is about 0.4 of its atom's shortest bond.", "The values with spin–orbit coupling rest on a further run, with no atom moved and the spins started along c. All the others leave it out. A small change in an actinide's spin doesn't show that the coupling matters little.", "A partly filled 5f shell has several states in r²SCAN, and a calculation can end in one that is up to 0.1 eV per atom above the lowest, with another gap and another ranking of the magnetic orders. An order of the 5f electrons can distort a crystal far more here than it really does: in our tests it strained a cubic one by 3.5%.", "The moments on plutonium are the spins alone, without the orbital moment, which opposes the spin and is usually as large or larger. The real moments on plutonium, and their order, may be quite different, or they may vanish. With five 5f electrons plutonium's real moment is about 1 μB at most, and with six it is zero, so a larger spin here doesn't mean a larger real moment.", "r²SCAN puts the filled 5f levels of plutonium too high and the empty ones too low, so the real gap may be much wider than r²SCAN's, as it was by 1.5 to 2 eV in our tests of three dioxides.", "With spin–orbit coupling a gap in r²SCAN is usually too narrow, so it needn't be nearer the real one than the gap without."], "caution": "Some of these results are doubtful; see the notes after them.", "structure": {"cell": {"a": 5.856, "b": 10.134, "c": 14.24}, "sites": [["K", "4c", 0, 0.0259, 0.25], ["K", "8f", 0, 0.3248, 0.593], ["Pu", "4a", 0, 0, 0], ["Si", "8f", 0, 0.343, 0.1361], ["O", "4c", 0, 0.3085, 0.25], ["O", "8f", 0, 0.2008, 0.0832], ["O", "16h", 0.2276, 0.4264, 0.1097]], "relaxed_in": "r²SCAN", "starting_structure": "a guess, made by putting other elements into another crystal's structure, and relaxing or resizing it with learned potentials"}, "values": {"magnetic_order": "ferromagnetic", "kind_of_order_is_decided_in_this_method": false, "net_moment_μB_per_formula_unit": 5.0, "magnetisation_T": 0.28, "site_moments_μB": {"Pu": 4.42}, "with_spin_orbit": {"sizes_of_spin_moments_μB": {"Pu": 4.27}, "net_spin_moment_μB_per_formula_unit": 4.86}, "without_it_on_the_same_k_points": {"sizes_of_spin_moments_μB": {"Pu": 4.42}, "net_spin_moment_μB_per_formula_unit": 5.0}, "list_of_orders_from_another_structure_or_filling": [{"order": "parallel spins", "energy_meV_per_magnetic_atom": 0}, {"order": "spins opposed in none of the Pu–Pu pairs at 5.85 Å and half at 7.12 Å", "energy_meV_per_magnetic_atom": 0.0}, {"order": "spins opposed in none of the Pu–Pu pairs at 5.85 Å and all at 7.12 Å", "energy_meV_per_magnetic_atom": 0.0}, {"order": "spins opposed in 2/3 of the Pu–Pu pairs at 5.85 Å and all at 7.12 Å", "energy_meV_per_magnetic_atom": 0.6}]}, "ground_state": {"method": "r²SCAN", "program": "dft", "energy_above_hull_meV_per_atom": 0}, "notes_on_the_results": {"notes": ["By their coarse meshes of k-points, the list's energies can be several meV off.", "The runs in the list of orders had another structure, spin state or filling of the orbitals than the ground state, so their energies don't measure the coupling of its spins.", "The lowest orders that were compared lie within 1 meV per magnetic atom of each other, so in this method the crystal would order only below about 10 K, if at all, unless other pairs of spins couple more strongly.", "The crystal's relaxation began in space group P6_3/mmc with 26 atoms in the primitive cell, and didn't keep that symmetry.", "The magnetic order is undecided, since the lowest states are too close to rank with confidence. One of them has opposed spins and no net moment, and the values are for another.", "This is the lowest state found from 15 collinear starts. The list's distances and energies, per Pu, are from rougher runs with fewer k-points, on one structure close to the final one. With the two compared states relaxed and with the full k-points, the best other state (spins opposed in none of the pairs at 5.85 Å and all at 7.12 Å) lies within 0.1 meV per Pu of it. An order that turns over less often, as with two layers up and two down, or unevenly, as with one spin in four, lies closer to parallel spins, at 0.0 meV per Pu with the full k-points, but isn't counted as the best other state. The list leaves out further states, from +0.6 up.", "The starting structure's symmetry leaves electrons in a partly filled degenerate level, so strains that split it were tried too, and led to this state.", "Parallel spins gain 418 meV per Pu on leaving the crystal's symmetry, under which the electrons share a degenerate level's orbitals equally. That comes from filling some of those orbitals rather than others, together with the distortion, and mostly from the filling if the atoms hardly move.", "Spin–orbit coupling, which the search of orders leaves out, splits an f shell's levels by itself, so the real crystal may gain nothing by distorting."]}}